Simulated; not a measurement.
{"formula": "La2PBr2", "space_group": "P-3m1", "property": "plasma frequency and Fermi velocity", "method": {"name": "r²SCAN+rVV10", "program": "The DFT code and BoltzTraP2 26.3.1", "known_error": "In our tests on 28 metals, its plasma frequencies missed the measured ones by 13% in the median and were mostly too high, most of all in the magnets Fe and FeSn, at 1.7 and 2.6 times the measured."}, "notes": ["BoltzTraP2 interpolated the bands from 362 irreducible k-points. The sums over the Fermi surface are at 300 K, without spin–orbit coupling. The plasma frequency is Drude's, unscreened. All electrons are taken to have one mean free path λ, which isn't calculated. Correlations that make electrons heavier are left out."], "structure": {"cell": {"a": 4.251, "c": 10.044}, "sites": [["La", "2d", "1/3", "2/3", 0.1632], ["P", "1a", 0, 0, 0], ["Br", "2d", "1/3", "2/3", 0.6512]], "relaxed_in": "r²SCAN+rVV10", "starting_structure": "a calculated one from the Materials Project"}, "values": {"plasma_frequency_eV": 2.88, "rms_fermi_velocity_1e5_m_per_s": 5.56, "resistivity_times_mean_free_path_1e-16_ohm_m2": 33.2, "lowest_plasma_frequency_eV": 0.48, "highest_plasma_frequency_eV": 3.51, "resistivity_times_mean_free_path_along_best_axis_1e-16_ohm_m2": 22.4, "resistivity_times_mean_free_path_along_worst_axis_1e-16_ohm_m2": null}, "ground_state": {"method": "r²SCAN+rVV10", "program": "dft", "energy_above_hull_meV_per_atom": 0, "magnetic_order": "none"}, "notes_on_the_results": {"notes": ["The plasma frequency is 3.51 eV in the ab plane and 0.48 along c, with a root mean square of 2.88.", "The resistivity times λ is 22.4 × 10⁻¹⁶ Ω m² in the ab plane and 1200 along c, with a harmonic mean of 33.2. A product of over 999 isn't given as a value, since it is only rough, and the k-mesh's noise can make it far too low."]}, "run_times": {"this_property": ["r²SCAN+rVV10 single point with band energies (5 atoms, 324 k-points, bands at 68 k-points): 9 s on 4 vCPUs (AMD EPYC).", "r²SCAN+rVV10 single point with band energies, 4 runs (5 atoms, 324 k-points): from 8 s (bands at 168 k-points) to 12 s (bands at 320 k-points) on 16 vCPUs (AMD EPYC), summing to 36 s.", "BoltzTraP2, band interpolation and Boltzmann transport, 3 runs (5 atoms, 2 bands): from 2 s (68 irreducible k-points) to 4 s (362 irreducible k-points) on 4 vCPUs (Intel Xeon), summing to 8 s.", "Together these used 11 vCPU-minutes."]}}